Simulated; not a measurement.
{"formula": "Mo", "space_group": "Im-3m", "property": "sound speeds, the Debye temperature, and rough estimates of the thermal conductivity", "method": {"name": "Christoffel's equation for sound, starting from the crystal as relaxed in LAK", "program": "VASP 6.6.1", "run_in": "LAK", "by_quantity": ["Debye temperature, longitudinal speed of sound, transverse speed of sound: LAK, from the elastic constants"], "in_general": "The elastic constants, from strained cells in the ground state's own method, give the speeds and the Debye temperature. Cahill's model gives the conductivity of a glass, and Slack's formula a rough one for the crystal, with no scattering calculated and the anharmonicity guessed from Poisson's ratio. In our test on 51 measured crystals, with r²SCAN's elastic constants, Slack's was typically off by a factor of 2.6, either way. The ground state's own program gives the stresses. Our own scripts fit the elastic constants to them, and apply the published formulas."}, "structure": {"cell": {"a": 3.192}, "sites": [["Mo", "2a", 0, 0, 0]], "relaxed_in": "LAK", "starting_structure": "a measured one from the Crystallography Open Database"}, "values": {"longitudinal_sound_speed_of_a_polycrystal_in_km/s": 6.45, "shear_sound_speed_of_a_polycrystal_in_km/s": 3.48, "Debye_mean_of_the_sound_speeds_in_km/s": 3.87, "highest_sound_speed_in_any_direction_in_km/s": 6.84, "lowest_sound_speed_in_any_direction_in_km/s": 3.17, "acoustic_impedance_of_a_polycrystal_in_MRayl": 63.2, "Debye_temperature_from_the_elastic_constants_in_K": 454, "least_lattice_thermal_conductivity_at_300_K_by_Cahill's_model_in_W/(m_K)": 1.0, "lattice_thermal_conductivity_at_300_K_by_Slack's_formula_in_W/(m_K)": null}, "notes_on_the_results": {"notes": ["Sound, from the elastic constants by VASP's LAK: in a polycrystal 6.45 km/s lengthwise and 3.48 in shear, from a bulk modulus of 249 GPa, a shear modulus of 119 GPa and a density of 9.79 g/cm³. Its acoustic impedance is 63.2 MRayl.", "The three waves' speeds in km/s are 6.84, 3.17 and 3.17 along a. Over all directions they range from 3.17 to 6.84.", "Debye temperature: 454 K, from a mean speed of 3.87 km/s, which is over the single crystal's directions and weights the slowest waves most.", "Cahill's model gives 1.00 W/(m K) at 300 K for the conductivity that its lattice would have as a glass, which is roughly the least that it could have.", "In LAK it is a metal, whose electrons carry and scatter heat, so Slack's estimate is left out."]}, "run_times": {"this_calculation": ["The learned potential PET-OMat, finite-difference Hessian to precondition DFT's relaxation, 2 runs (1 atom): 1 s each on 4 vCPUs (Intel Xeon).", "VASP, LAK relaxation in a fixed cell for the elastic constants, 2 runs (1 atom, 29×29×29 k-mesh, 1 step): 2.4 to 3.2 min each on 16 vCPUs (AMD EPYC).", "Together these used 90 vCPU-minutes."]}}